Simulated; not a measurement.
{"formula": "YMgAgZn", "space_group": "F-43m", "property": "orbital make-up of the electronic states", "method": {"name": "r²SCAN, with Löwdin's projections of the states", "program": "our DFT code", "known_error": "In our tests on 61 crystals, our DFT code and VASP agreed within 0.05 eV on a centre and 1 point on a share nine times in ten, but another choice of orbitals often changes a share by 10 to 60% of itself, and typically moves a centre by 0.1 eV, or by 0.3 for an early metal's d and 0.7 for a metal's p."}, "notes": ["Our DFT code projects the states on free atoms' orbitals, made orthogonal by Löwdin's method, and our own script averages over energy, so counts and shares are approximate.", "A shell's centre is the mean energy of the middle 80% of its filled states, over all its element's atoms, and its marks are the means around their 10% and 90% points. Its count includes its share of the bonds, so a formally empty shell has one too.", "In our tests against measurement (in arXiv:1505.05245 and arXiv:2007.11150), r²SCAN put the d states of Zn and Cd 1.6 to 3.2 eV too high.", "Energies are from the Fermi level, and states are counted down to −12 eV, or −17 for Y 4d and Zn 3d. A shell may have gaps between its marks, so its centre is a mean and needn't be a level. Weight in a distant band can pull a mark far out, and the centre too.", "Densities of states are of both spins, and are converged to about 5%, except beside narrow peaks and in dips. Those at the Fermi level are averaged over about 0.1 eV, so beside a steep edge they take in its tail.", "The rest of the states lies in shells that aren't named, such as most elements' outer s, or in no orbital, as between the atoms. Most metals' empty p shells aren't projected on, so their neighbours' counts and shares take in part of that weight.", "The d shell of Y is wide enough to take in part of the neighbours' states, so its weight in the filled states and at the Fermi level can be too high."], "values": {"filled_shells": {"Y 4d": {"electrons_per_atom": 2.9, "centre_eV": -1.7, "lower_mark_eV": -5.1, "upper_mark_eV": -0.2}, "Ag 4d": {"electrons_per_atom": 9.8, "centre_eV": -5.11, "lower_mark_eV": -5.5, "upper_mark_eV": -4.6}, "Zn 3d": {"electrons_per_atom": 10.0, "centre_eV": -7.22, "lower_mark_eV": -7.3, "upper_mark_eV": -7.2}}, "states_at_the_fermi_level_per_eV_per_atom": 0.45, "mean_states_per_eV_per_atom_in_ranges_from_the_fermi_level": {"−1.5 to 0 eV": 0.51, "−0.3 to 0 eV": 0.64, "0 to 0.3 eV": 0.34, "0 to 1.5 eV": 0.31}, "shares_at_the_fermi_level_percent": {"Y 4d": 59, "Ag 4d": 3, "the rest": 37}, "states_at_the_fermi_level_per_eV_per_atom_of_its_element": {"Y 4d": 1.06, "Ag 4d": 0.052, "Zn 3d": 0.009}}, "structure": {"cell": {"a": 6.881}, "sites": [["Y", "4a", 0, 0, 0], ["Mg", "4b", 0.5, 0.5, 0.5], ["Ag", "4c", 0.25, 0.25, 0.25], ["Zn", "4d", 0.75, 0.75, 0.75]], "relaxed_in": "r²SCAN", "starting_structure": "a calculated one from the Alexandria database"}, "ground_state": {"method": "r²SCAN", "program": "our DFT code", "energy_above_hull_meV_per_atom": 2, "magnetic_order": "none"}, "notes_on_the_results": {"notes": ["Within 1.5 eV of the Fermi level the density of states, per eV and atom and averaged over about 0.1 eV, is highest (0.77) at −0.55 eV. It stays above half of that from −0.93 to +0.08 eV. Within 1.5 eV of the Fermi level it is lowest (0.19) at +1.45 eV."]}, "run_times": {"this_property": ["Our DFT code, r²SCAN single point with density of states (4 atoms, 9×9×9 k-mesh, 17×17×17 k-mesh for the density of states): 20 s on 4 vCPUs (AMD EPYC)."]}}